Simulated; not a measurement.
{"formula": "Ca2Mg(BO3)2", "space_group": "C2/m", "property": "Bader charges", "method": {"name": "r²SCAN, with Bader's analysis of the density", "program": "our DFT code", "known_error": "In our tests on over 100 crystals, our DFT code's and VASP's mean charges of an element differed by 0.01 e in the median, and by about 0.3 e at most, in perchlorates, where our DFT code's match a calculation with all the electrons."}, "notes": ["A Bader charge is not an oxidation state: in a salt it's usually smaller, and in an alloy it also counts how the atoms share the space.", "Our own script averages the atoms' charges, and gives any maximum of the density on a bond between two like atoms of a non-metal or metalloid to those atoms.", "The remaining notes are on the crystal's structure and ground state.", "The gap in r²SCAN is typically 20 to 30% too narrow, by our tests."], "values": {"mean_charges_e": {"Ca": 1.62, "Mg": 1.77, "B": 2.4, "O": -1.64}, "mean_basin_volumes_Å3": {"Ca": 11.5, "Mg": 4.5, "B": 1.5, "O": 13.9}}, "structure": {"cell": {"a": 8.684, "b": 5.056, "c": 5.887, "beta": 118.44}, "sites": [["Ca", "4i", 0.2046, 0, 0.6808], ["Mg", "2a", 0, 0, 0], ["B", "4i", 0.4467, 0, 0.24], ["O", "4i", 0.2696, 0, 0.1384], ["O", "8j", 0.0401, 0.2663, 0.2872]], "relaxed_in": "r²SCAN", "starting_structure": "a calculated one, made by putting other elements into a structure from the Materials Project or the Crystallography Open Database and relaxing it with the learned potential PET-OMat"}, "ground_state": {"method": "r²SCAN", "program": "our DFT code", "energy_above_hull_meV_per_atom": 7, "magnetic_order": "none"}, "run_times": {"this_property": ["Our DFT code, r²SCAN single point with Bader charges (11 atoms, 360 k-points): 16 s on 4 vCPUs (AMD EPYC)."]}}